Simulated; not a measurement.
{"formula": "ZnNiP2O7", "space_group": "P-1", "property": "band gap and magnetic moments under pressure", "method": {"name": "r²SCAN+U (U = 2.4 eV on Ni), from cells of slightly less and more volume with the shape and atoms relaxed, at 0 K", "program": "dft", "known_error": "In our tests of r²SCAN on nine mostly stiff crystals without moments, the gap's dE/d ln V was on average 1.0 eV from the measured one and its dE/dP 7 meV per GPa, though a soft crystal's error per GPa can be many times that, and those tests say nothing of a magnet's slopes."}, "notes": ["The remaining notes are on the crystal's structure and ground state.", "In our tests on oxides of divalent Mn or Ni, the gap in r²SCAN with a U was mostly too narrow, by up to 1.8 eV.", "r²SCAN+U can choose the wrong magnetic order, or give one to a crystal that really has none."], "caution": "Some of these results are doubtful; see the notes after them.", "structure": {"cell": {"a": 5.489, "b": 6.316, "c": 7.317, "alpha": 82.45, "beta": 87.28, "gamma": 71.86}, "sites": [["Zn", "2i", 0.1785, 0.3452, 0.3424], ["Ni", "2i", 0.2354, 0.8379, 0.8037], ["P", "2i", 0.2699, 0.8046, 0.3901], ["P", "2i", 0.3083, 0.3134, 0.9058], ["O", "2i", 0.1098, 0.0463, 0.3272], ["O", "2i", 0.1099, 0.6457, 0.4289], ["O", "2i", 0.1395, 0.5494, 0.8334], ["O", "2i", 0.1902, 0.1324, 0.889], ["O", "2i", 0.4058, 0.3082, 0.0993], ["O", "2i", 0.4383, 0.7225, 0.2179], ["O", "2i", 0.438, 0.7923, 0.5545]], "relaxed_in": "r²SCAN+U (U = 2.4 eV on Ni)", "starting_structure": "a calculated one from the Materials Project"}, "values": {"gap_slope_with_pressure_meV_per_GPa": null, "gap_slope_with_log_volume_eV": null, "least_direct_gap_slope_with_log_volume_eV": null, "log_moment_slope_with_log_volume": 0.07, "hydrostatic_bulk_modulus_GPa": 104}, "ground_state": {"method": "r²SCAN+U", "program": "dft", "energy_above_hull_meV_per_atom": 16, "band_gap_eV": 3.79, "magnetic_order": "antiferromagnetic"}, "notes_on_the_results": {"notes": ["With 2% less and more volume (steps of 0.02 in ln V), and the shape and atoms relaxed, in the same magnetic order, the pressure changes by +2.08 and −2.07 GPa, which is a bulk modulus of 104 GPa. Each 1% of volume changes a by 0.72%, b by 0.12% and c by 0.19%, and the angles too.", "The r²SCAN+U gap changes by +24 meV when squeezed and by −2 meV when stretched. Those make no single slope. The squeezed side alone gives a dE/d ln V of −1.21 eV and the stretched side −0.12, and neither counts as a result.", "The least direct gap changes by +23 meV when squeezed and by −2 meV when stretched. Those make no single slope. The squeezed side alone gives a dE/d ln V of −1.15 eV and the stretched side −0.11, and neither counts as a result.", "The integral of the spin density's size, which is 0.18 μB per atom, changes by −0.19% when squeezed and by +0.09% when stretched, so d ln m/d ln V is 0.07.", "The remaining notes are on the crystal's structure and ground state.", "The crystal lies 16 meV per atom above another structure of this formula, one from the Materials Project in space group P2_1/c."]}, "run_times": {"this_property": ["r²SCAN+U relaxation in a fixed cell, 11 runs (44 atoms, 84 k-points, spin-polarised): from 76 s (5 steps) to 3.8 min (7 steps) on 16 vCPUs (AMD EPYC), summing to 28 min.", "r²SCAN+U single point with band energies, 3 runs (44 atoms, 84 k-points, bands at 78 k-points, spin-polarised): 96 s to 2.3 min each on 16 vCPUs (AMD EPYC), summing to 5.7 min.", "Together these used 9.1 vCPU-hours."]}}